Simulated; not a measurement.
{"formula": "Li3PO4", "space_group": "Pmn2_1", "property": "point defect", "of": {"defect": "O vacancy", "site": ["O", "2a", 0, 0.8198, 0.8285]}, "method": {"name": "HSE06 supercell at one k-point, with the atoms held where r²SCAN left them after a search in PBEsol, and corrected for its size", "program": "VASP 6.6.1, with our DFT code for the band gap and the permittivities, and pydefect 0.10.1 for the correction", "known_error": "Seven anion vacancies' levels were 0.5 eV from measured ones on average."}, "notes": ["Only the nearest neighbours are listed, so longer bonds may be left out.", "The remaining notes are on the crystal's structure and ground state.", "The gap in r²SCAN is typically 20 to 30% too narrow, by our tests."], "caution": "Some of these results are doubtful; see the notes after them.", "structure": {"cell": {"a": 6.086, "b": 5.213, "c": 4.83}, "sites": [["Li", "2a", 0, 0.1581, 0], ["Li", "4b", 0.2473, 0.3272, 0.5009], ["P", "2a", 0, 0.8254, 0.509], ["O", "2a", 0, 0.1065, 0.4072], ["O", "2a", 0, 0.8198, 0.8285], ["O", "4b", 0.2082, 0.6865, 0.4026]], "relaxed_in": "r²SCAN", "starting_structure": "a measured one from the Crystallography Open Database"}, "values": {"host_band_gap_eV": 8.01, "stable_charges": [2, 1, 0], "further_charges_may_be_stable": true, "transition_levels": [{"charges": "+2/+1", "above_valence_band_eV": 2.67, "below_conduction_band_eV": 5.35}, {"charges": "+1/0", "above_valence_band_eV": 2.68, "below_conduction_band_eV": 5.33}]}, "ground_state": {"method": "r²SCAN", "program": "our DFT code", "energy_above_hull_meV_per_atom": 0, "magnetic_order": "none"}, "notes_on_the_results": {"notes": ["Charges from +2 to 0 were calculated, in a supercell of 128 atoms whose images lie 11.4 Å apart. There, at one mean-value k-point, away from Γ, VASP relaxed eight defect structures with PBEsol, and then, with r²SCAN, the best at each charge that the defect held. A relaxation stops, often at its first step in the second functional, once it is predicted to gain under 4 meV more in the first or 8 meV in the second, and that gain is counted. One that runs out of steps may have up to 50 meV left. The size correction (after Kumagai and Oba) uses a static permittivity of 5.0 to 5.7 by axis. Of three sites it is on the one that is lowest at a charge of +2, by 0.94 and 1.14 eV in PBEsol. Its other charges were started only there, and on another site its levels may differ.", "VASP then ran HSE06 on three of the defect's structures and on the perfect cell, with the atoms held. Those are the states that were stable in r²SCAN or might become so, and the hybrid hasn't tested any other charge. The valence-band top is the perfect cell's highest level, moved by r²SCAN's step from its k-point to the true top, and the gap of 8.0 eV is HSE06's by our DFT code.", "As the Fermi level rises through the gap, the defect's charge goes from +2 to +1, then 0. (+2/+1) lies 2.67 eV above the valence-band top and 5.35 eV below the conduction-band bottom. (+1/0) lies 2.68 eV above the valence-band top and 5.33 eV below the conduction-band bottom. No negative state was found to be stable in the gap.", "Counting from the valence-band top, the study from r²SCAN's energies, in the same gap, has (+2/+1) at 2.46 eV; (+1/0) at 2.71 eV.", "At a charge of +2, one P atom nearby moves 1.1 Å away from the site, and then has 4 O at 1.51 to 1.73 Å. At a charge of +1, with one unpaired electron and 92% of the atoms' spin on one P and three O, its nearest P (at first 1.54 Å away) moves about 0.05 Å outwards. At a charge of 0, its nearest P (at first 1.54 Å away) moves about 0.2 Å inwards.", "No run was made at a negative charge, since the search stops where PBEsol shows no level of the defect's own for more electrons, so such a state isn't ruled out.", "The charge +1 is stable by only 0.01 eV, which is within this method's error, so it may not be stable at all. HSE06 often makes so wide a gap too narrow, by a few tenths of an eV or, in the widest, by over 2 eV, so levels may lie further from one edge or both than is given, and one just inside the true gap may be missed."]}, "run_times": {"this_property": ["Our DFT code, r²SCAN single point (16 atoms, 72 k-points): 5 s on 4 vCPUs (AMD EPYC 9R45).", "Our DFT code, HSE06 single point with band energies (16 atoms, 36 k-points, bands at 4 k-points): 35 s on 16 vCPUs (AMD EPYC).", "Our DFT code, r²SCAN single point with band energies (16 atoms, 108 k-points, bands at 4 k-points): 9 s on 4 vCPUs (AMD EPYC).", "Our DFT code, r²SCAN DFPT Γ-point phonons, permittivity and Born charges with their ground state (16 atoms, 72 k-points, further k-points of its own for the field's response): 23 s on 16 vCPUs (AMD EPYC).", "pydefect, finite-size charge corrections, 10 runs: 2 to 3 s each on 4 vCPUs, summing to 24 s.", "Its runs, timed or not, include those on the perfect crystal, and the semilocal search for the defect's structures."]}}